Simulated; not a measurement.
{"formula": "C4H6AgN3", "space_group": "I-42d", "property": "Raman spectrum", "method": {"name": "harmonic modes at Γ, from force constants by displacements in r²SCAN+rVV10, and Born charges and Raman tensors by perturbation theory in r²SCAN, with Placzek's formula for a powder's areas at 532 nm and 300 K, off resonance", "program": "The DFT code, with our own scripts for the modes, their symmetries and their areas", "known_error": "In our tests on 40 insulators, half of 110 measured Raman lines were met within 1.4%, and nine in ten within 7%; the line of largest area was the one that is measured strongest in 8 of 10 crystals (whose spectra we took from memory), and no efficiency was set against a measured one."}, "notes": ["Strongest means of largest area. Widths aren't calculated, and a narrow line may stand taller.", "Only a few kinds of bond are examined in naming a mode's motion, so it may also stretch others.", "Polar modes are given at their transverse frequencies, with only the Raman area that is scattered within about 15 cm⁻¹ of those. Their longitudinal and oblique waves scatter at other frequencies, and are left out of the lines, the total and the shares.", "Stability away from Γ wasn't calculated.", "The remaining notes are on the crystal's structure and ground state.", "The gap in r²SCAN+rVV10 is typically 20 to 30% too narrow, by our tests."], "caution": "Some of these results are doubtful; see the notes after them.", "structure": {"cell": {"a": 14.864, "c": 4.901}, "sites": [["Ag", "8d", 0.1836, 0.25, 0.125], ["C", "16e", 0.0027, 0.639, 0.5018], ["C", "16e", 0.0325, 0.7025, 0.2869], ["N", "8d", 0.0233, 0.25, 0.125], ["N", "16e", 0.1183, 0.7194, 0.2301], ["H", "16e", 0.0483, 0.17, 0.6186], ["H", "16e", 0.0278, 0.0789, 0.8372], ["H", "16e", 0.0597, 0.619, 0.6281]], "relaxed_in": "r²SCAN+rVV10", "starting_structure": "a measured one from the Crystallography Open Database"}, "values": {"lines_allowed_by_symmetry": 102, "strongest_line_cm-1": 3026, "strongest_line_percent_of_area": 19, "strongest_line_efficiency_1e-9_per_cm_per_sr": 200, "total_efficiency_1e-9_per_cm_per_sr": 1100, "lines": [{"frequency_cm-1": 24, "symmetry": "E", "area_percent_of_strongest": null, "kinetic_energy_and_motion": "C 40%, H 25%, N 23%; shifts C₄H₆N₃ groups"}, {"frequency_cm-1": 31, "symmetry": "B2", "area_percent_of_strongest": null, "kinetic_energy_and_motion": "C 51%, N 27%, H 17%; shifts C₄H₆N₃ groups"}, {"frequency_cm-1": 65, "symmetry": "A1", "area_percent_of_strongest": 64, "kinetic_energy_and_motion": "Ag 91%"}, {"frequency_cm-1": 67, "symmetry": "E", "area_percent_of_strongest": 42, "kinetic_energy_and_motion": "Ag 88%"}, {"frequency_cm-1": 71, "symmetry": "B1", "area_percent_of_strongest": "<1", "kinetic_energy_and_motion": "H 61%, C 34%"}, {"frequency_cm-1": 73, "symmetry": "E", "area_percent_of_strongest": 4, "kinetic_energy_and_motion": "Ag 53%, H 21%, C 16%"}, {"frequency_cm-1": 74, "symmetry": "B2", "area_percent_of_strongest": 12, "kinetic_energy_and_motion": "Ag 46%, C 31%"}, {"frequency_cm-1": 87, "symmetry": "B1", "area_percent_of_strongest": 10, "kinetic_energy_and_motion": "Ag 98%"}, {"frequency_cm-1": 92, "symmetry": "E", "area_percent_of_strongest": 7, "kinetic_energy_and_motion": "H 48%, C 27%, Ag 18%"}, {"frequency_cm-1": 98, "symmetry": "B2", "area_percent_of_strongest": "<1", "kinetic_energy_and_motion": "N 53%, C 19%, H 19%"}, {"frequency_cm-1": 109, "symmetry": "A1", "area_percent_of_strongest": 2, "kinetic_energy_and_motion": "H 61%, C 31%"}, {"frequency_cm-1": 112, "symmetry": "E", "area_percent_of_strongest": 5, "kinetic_energy_and_motion": "C 49%, N 30%; shifts C₄H₆N₃ groups"}, {"frequency_cm-1": 115, "symmetry": "E", "area_percent_of_strongest": "<1", "kinetic_energy_and_motion": "H 67%; bends C₄H₆N₃ groups"}, {"frequency_cm-1": 122, "symmetry": "B2", "area_percent_of_strongest": 10, "kinetic_energy_and_motion": "N 47%, H 37%; turns C₄H₆N₃ groups"}, {"frequency_cm-1": 126, "symmetry": "E", "area_percent_of_strongest": 6, "kinetic_energy_and_motion": "N 69%; turns C₄H₆N₃ groups"}, {"frequency_cm-1": 145, "symmetry": "E", "area_percent_of_strongest": 3, "kinetic_energy_and_motion": "C 36%, N 34%, H 26%; turns C₄H₆N₃ groups"}, {"frequency_cm-1": 165, "symmetry": "B2", "area_percent_of_strongest": "<1", "kinetic_energy_and_motion": "H 43%, C 32%, N 16%"}, {"frequency_cm-1": 181, "symmetry": "A1", "area_percent_of_strongest": 9, "kinetic_energy_and_motion": "C 56%, N 21%, H 18%; shifts C₄H₆N₃ groups"}, {"frequency_cm-1": 186, "symmetry": "B1", "area_percent_of_strongest": "<1", "kinetic_energy_and_motion": "C 51%, H 43%"}, {"frequency_cm-1": 196, "symmetry": "B2", "area_percent_of_strongest": "<1", "kinetic_energy_and_motion": "Ag 65%, C 18%"}, {"frequency_cm-1": 198, "symmetry": "E", "area_percent_of_strongest": "<1", "kinetic_energy_and_motion": "C 48%, H 45%; turns C₄H₆N₃ groups"}, {"frequency_cm-1": 213, "symmetry": "B1", "area_percent_of_strongest": 30, "kinetic_energy_and_motion": "C 50%, H 34%, N 16%; shifts C₄H₆N₃ groups"}, {"frequency_cm-1": 219, "symmetry": "A1", "area_percent_of_strongest": 21, "kinetic_energy_and_motion": "H 53%, C 42%"}, {"frequency_cm-1": 228, "symmetry": "E", "area_percent_of_strongest": "<1", "kinetic_energy_and_motion": "C 47%, Ag 24%, H 22%"}, {"frequency_cm-1": 255, "symmetry": "B2", "area_percent_of_strongest": "<1", "kinetic_energy_and_motion": "C 39%, H 30%, N 30%; bends C₄H₆N₃ groups"}, {"frequency_cm-1": 263, "symmetry": "E", "area_percent_of_strongest": 2, "kinetic_energy_and_motion": "C 41%, H 30%, N 27%; bends C₄H₆N₃ groups"}, {"frequency_cm-1": 324, "symmetry": "A1", "area_percent_of_strongest": 2, "kinetic_energy_and_motion": "C 40%, N 33%, H 26%; bends C₄H₆N₃ groups"}, {"frequency_cm-1": 338, "symmetry": "E", "area_percent_of_strongest": "<1", "kinetic_energy_and_motion": "C 36%, N 34%, H 20%; bends C₄H₆N₃ groups"}, {"frequency_cm-1": 340, "symmetry": "B1", "area_percent_of_strongest": "<1", "kinetic_energy_and_motion": "C 39%, N 37%, H 23%; bends C₄H₆N₃ groups"}, {"frequency_cm-1": 358, "symmetry": "B1", "area_percent_of_strongest": 1, "kinetic_energy_and_motion": "C 47%, N 34%, H 19%; bends C₄H₆N₃ groups"}, {"frequency_cm-1": 363, "symmetry": "E", "area_percent_of_strongest": "<1", "kinetic_energy_and_motion": "C 44%, N 35%, H 20%; bends C₄H₆N₃ groups"}, {"frequency_cm-1": 365, "symmetry": "A1", "area_percent_of_strongest": 1, "kinetic_energy_and_motion": "C 46%, N 31%, H 22%; bends C₄H₆N₃ groups"}, {"frequency_cm-1": 454, "symmetry": "B2", "area_percent_of_strongest": "<1", "kinetic_energy_and_motion": "N 43%, C 31%, H 26%; bends C₄H₆N₃ groups"}, {"frequency_cm-1": 458, "symmetry": "E", "area_percent_of_strongest": "<1", "kinetic_energy_and_motion": "N 43%, C 31%, H 26%; bends C₄H₆N₃ groups"}, {"frequency_cm-1": 632, "symmetry": "B1", "area_percent_of_strongest": "<1", "kinetic_energy_and_motion": "C 76%, H 18%; bends C₄H₆N₃ groups"}, {"frequency_cm-1": 634, "symmetry": "E", "area_percent_of_strongest": 2, "kinetic_energy_and_motion": "C 76%, H 17%; bends C₄H₆N₃ groups"}, {"frequency_cm-1": 640, "symmetry": "A1", "area_percent_of_strongest": 18, "kinetic_energy_and_motion": "C 77%, H 17%; bends C₄H₆N₃ groups"}, {"frequency_cm-1": 694, "symmetry": "E", "area_percent_of_strongest": "<1", "kinetic_energy_and_motion": "N 59%, C 33%; bends C₄H₆N₃ groups"}, {"frequency_cm-1": 695, "symmetry": "B1", "area_percent_of_strongest": "<1", "kinetic_energy_and_motion": "N 60%, C 32%; bends C₄H₆N₃ groups"}, {"frequency_cm-1": 696, "symmetry": "A1", "area_percent_of_strongest": 2, "kinetic_energy_and_motion": "N 60%, C 33%; bends C₄H₆N₃ groups"}, {"frequency_cm-1": 702, "symmetry": "E", "area_percent_of_strongest": "<1", "kinetic_energy_and_motion": "C 46%, N 38%, H 16%; bends C₄H₆N₃ groups"}, {"frequency_cm-1": 702, "symmetry": "B2", "area_percent_of_strongest": "<1", "kinetic_energy_and_motion": "C 46%, N 38%, H 16%; bends C₄H₆N₃ groups"}, {"frequency_cm-1": 779, "symmetry": "E", "area_percent_of_strongest": "<1", "kinetic_energy_and_motion": "C 47%, N 39%; bends C₄H₆N₃ groups"}, {"frequency_cm-1": 779, "symmetry": "B2", "area_percent_of_strongest": "<1", "kinetic_energy_and_motion": "C 47%, N 39%; bends C₄H₆N₃ groups"}, {"frequency_cm-1": 981, "symmetry": "A1", "area_percent_of_strongest": "<1", "kinetic_energy_and_motion": "H 65%, C 21%; bends C₄H₆N₃ groups"}, {"frequency_cm-1": 983, "symmetry": "E", "area_percent_of_strongest": "<1", "kinetic_energy_and_motion": "H 65%, C 22%; bends C₄H₆N₃ groups"}, {"frequency_cm-1": 990, "symmetry": "B1", "area_percent_of_strongest": "<1", "kinetic_energy_and_motion": "H 64%, C 22%; bends C₄H₆N₃ groups"}, {"frequency_cm-1": 1023, "symmetry": "E", "area_percent_of_strongest": "<1", "kinetic_energy_and_motion": "H 59%, C 24%, N 17%; bends C₄H₆N₃ groups"}, {"frequency_cm-1": 1027, "symmetry": "B2", "area_percent_of_strongest": "<1", "kinetic_energy_and_motion": "H 59%, C 24%, N 17%; bends C₄H₆N₃ groups"}, {"frequency_cm-1": 1054, "symmetry": "B2", "area_percent_of_strongest": "<1", "kinetic_energy_and_motion": "H 61%, C 37%; bends C₄H₆N₃ groups"}, {"frequency_cm-1": 1054, "symmetry": "E", "area_percent_of_strongest": "<1", "kinetic_energy_and_motion": "H 62%, C 37%; bends C₄H₆N₃ groups"}, {"frequency_cm-1": 1055, "symmetry": "E", "area_percent_of_strongest": "<1", "kinetic_energy_and_motion": "H 64%, C 34%; bends C₄H₆N₃ groups"}, {"frequency_cm-1": 1056, "symmetry": "A1", "area_percent_of_strongest": 1, "kinetic_energy_and_motion": "H 64%, C 34%; bends C₄H₆N₃ groups"}, {"frequency_cm-1": 1056, "symmetry": "B1", "area_percent_of_strongest": "<1", "kinetic_energy_and_motion": "H 63%, C 35%; bends C₄H₆N₃ groups"}, {"frequency_cm-1": 1086, "symmetry": "B1", "area_percent_of_strongest": 1, "kinetic_energy_and_motion": "N 90%; stretches Ag–N"}, {"frequency_cm-1": 1090, "symmetry": "E", "area_percent_of_strongest": "<1", "kinetic_energy_and_motion": "N 89%; stretches Ag–N"}, {"frequency_cm-1": 1091, "symmetry": "A1", "area_percent_of_strongest": 5, "kinetic_energy_and_motion": "N 90%; stretches Ag–N"}, {"frequency_cm-1": 1113, "symmetry": "E", "area_percent_of_strongest": "<1", "kinetic_energy_and_motion": "N 76%, C 19%"}, {"frequency_cm-1": 1114, "symmetry": "B2", "area_percent_of_strongest": "<1", "kinetic_energy_and_motion": "N 76%, C 19%"}, {"frequency_cm-1": 1124, "symmetry": "A1", "area_percent_of_strongest": 4, "kinetic_energy_and_motion": "N 93%; stretches N–N"}, {"frequency_cm-1": 1125, "symmetry": "B1", "area_percent_of_strongest": 5, "kinetic_energy_and_motion": "N 93%; stretches N–N"}, {"frequency_cm-1": 1126, "symmetry": "E", "area_percent_of_strongest": 1, "kinetic_energy_and_motion": "N 94%; stretches N–N"}, {"frequency_cm-1": 1346, "symmetry": "B2", "area_percent_of_strongest": 1, "kinetic_energy_and_motion": "C 51%, N 32%, H 18%; stretches C–N antisymmetrically"}, {"frequency_cm-1": 1347, "symmetry": "E", "area_percent_of_strongest": 2, "kinetic_energy_and_motion": "C 53%, N 34%; stretches C–N antisymmetrically"}, {"frequency_cm-1": 1385, "symmetry": "B2", "area_percent_of_strongest": 1, "kinetic_energy_and_motion": "H 70%, C 23%; bends C₄H₆N₃ groups"}, {"frequency_cm-1": 1385, "symmetry": "B1", "area_percent_of_strongest": "<1", "kinetic_energy_and_motion": "H 78%, C 19%; bends C₄H₆N₃ groups"}, {"frequency_cm-1": 1386, "symmetry": "E", "area_percent_of_strongest": "<1", "kinetic_energy_and_motion": "H 75%, C 20%; bends C₄H₆N₃ groups"}, {"frequency_cm-1": 1391, "symmetry": "E", "area_percent_of_strongest": 1, "kinetic_energy_and_motion": "H 79%, C 18%; bends C₄H₆N₃ groups"}, {"frequency_cm-1": 1399, "symmetry": "A1", "area_percent_of_strongest": 1, "kinetic_energy_and_motion": "H 80%, C 17%; bends C₄H₆N₃ groups"}, {"frequency_cm-1": 1420, "symmetry": "E", "area_percent_of_strongest": 1, "kinetic_energy_and_motion": "H 53%, C 34%; bends C₄H₆N₃ groups"}, {"frequency_cm-1": 1423, "symmetry": "A1", "area_percent_of_strongest": 2, "kinetic_energy_and_motion": "C 43%, H 43%"}, {"frequency_cm-1": 1432, "symmetry": "B1", "area_percent_of_strongest": "<1", "kinetic_energy_and_motion": "H 56%, C 32%; bends C₄H₆N₃ groups"}, {"frequency_cm-1": 1443, "symmetry": "A1", "area_percent_of_strongest": 6, "kinetic_energy_and_motion": "H 94%; bends C₄H₆N₃ groups"}, {"frequency_cm-1": 1447, "symmetry": "E", "area_percent_of_strongest": 4, "kinetic_energy_and_motion": "H 93%; bends C₄H₆N₃ groups"}, {"frequency_cm-1": 1448, "symmetry": "E", "area_percent_of_strongest": "<1", "kinetic_energy_and_motion": "H 92%; bends C₄H₆N₃ groups"}, {"frequency_cm-1": 1458, "symmetry": "B2", "area_percent_of_strongest": 7, "kinetic_energy_and_motion": "H 78%, C 17%; bends C₄H₆N₃ groups"}, {"frequency_cm-1": 1460, "symmetry": "B2", "area_percent_of_strongest": "<1", "kinetic_energy_and_motion": "H 95%; bends C₄H₆N₃ groups"}, {"frequency_cm-1": 1463, "symmetry": "B1", "area_percent_of_strongest": "<1", "kinetic_energy_and_motion": "H 96%; bends C₄H₆N₃ groups"}, {"frequency_cm-1": 1465, "symmetry": "E", "area_percent_of_strongest": 4, "kinetic_energy_and_motion": "H 77%, C 18%; bends C₄H₆N₃ groups"}, {"frequency_cm-1": 1492, "symmetry": "E", "area_percent_of_strongest": 4, "kinetic_energy_and_motion": "C 71%, H 21%"}, {"frequency_cm-1": 1493, "symmetry": "B1", "area_percent_of_strongest": 6, "kinetic_energy_and_motion": "C 74%, H 19%; stretches C–N symmetrically"}, {"frequency_cm-1": 1494, "symmetry": "A1", "area_percent_of_strongest": 38, "kinetic_energy_and_motion": "C 66%, H 28%"}, {"frequency_cm-1": 1499, "symmetry": "B2", "area_percent_of_strongest": "<1", "kinetic_energy_and_motion": "C 61%, N 21%, H 17%; stretches C–N"}, {"frequency_cm-1": 1500, "symmetry": "E", "area_percent_of_strongest": "<1", "kinetic_energy_and_motion": "C 61%, H 20%, N 19%; stretches C–N"}, {"frequency_cm-1": 1530, "symmetry": "E", "area_percent_of_strongest": 2, "kinetic_energy_and_motion": "C 52%, H 33%, N 15%; stretches C–N"}, {"frequency_cm-1": 1533, "symmetry": "B1", "area_percent_of_strongest": 1, "kinetic_energy_and_motion": "C 52%, H 31%, N 17%; stretches C–N"}, {"frequency_cm-1": 1536, "symmetry": "A1", "area_percent_of_strongest": 14, "kinetic_energy_and_motion": "C 51%, H 35%"}, {"frequency_cm-1": 3026, "symmetry": "A1", "area_percent_of_strongest": 100, "kinetic_energy_and_motion": "H 97%; stretches C–H symmetrically"}, {"frequency_cm-1": 3026, "symmetry": "E", "area_percent_of_strongest": 1, "kinetic_energy_and_motion": "H 97%; stretches C–H symmetrically"}, {"frequency_cm-1": 3027, "symmetry": "E", "area_percent_of_strongest": "<1", "kinetic_energy_and_motion": "H 97%; stretches C–H symmetrically"}, {"frequency_cm-1": 3027, "symmetry": "B2", "area_percent_of_strongest": 2, "kinetic_energy_and_motion": "H 97%; stretches C–H symmetrically"}, {"frequency_cm-1": 3028, "symmetry": "B1", "area_percent_of_strongest": "<1", "kinetic_energy_and_motion": "H 97%; stretches C–H symmetrically"}, {"frequency_cm-1": 3086, "symmetry": "E", "area_percent_of_strongest": 4, "kinetic_energy_and_motion": "H 91%; stretches C–H antisymmetrically"}, {"frequency_cm-1": 3086, "symmetry": "E", "area_percent_of_strongest": 2, "kinetic_energy_and_motion": "H 91%; stretches C–H antisymmetrically"}, {"frequency_cm-1": 3087, "symmetry": "A1", "area_percent_of_strongest": 8, "kinetic_energy_and_motion": "H 91%; stretches C–H antisymmetrically"}, {"frequency_cm-1": 3087, "symmetry": "B2", "area_percent_of_strongest": 9, "kinetic_energy_and_motion": "H 91%; stretches C–H antisymmetrically"}, {"frequency_cm-1": 3087, "symmetry": "B1", "area_percent_of_strongest": 4, "kinetic_energy_and_motion": "H 91%; stretches C–H antisymmetrically"}, {"frequency_cm-1": 3125, "symmetry": "A1", "area_percent_of_strongest": "<1", "kinetic_energy_and_motion": "H 91%; stretches C–H antisymmetrically"}, {"frequency_cm-1": 3126, "symmetry": "E", "area_percent_of_strongest": 9, "kinetic_energy_and_motion": "H 91%; stretches C–H antisymmetrically"}, {"frequency_cm-1": 3126, "symmetry": "E", "area_percent_of_strongest": 5, "kinetic_energy_and_motion": "H 91%; stretches C–H antisymmetrically"}, {"frequency_cm-1": 3128, "symmetry": "B2", "area_percent_of_strongest": 4, "kinetic_energy_and_motion": "H 91%; stretches C–H antisymmetrically"}, {"frequency_cm-1": 3128, "symmetry": "B1", "area_percent_of_strongest": "<1", "kinetic_energy_and_motion": "H 91%; stretches C–H antisymmetrically"}], "optical_modes_by_where_symmetry_allows_them": {"Raman": "20A1 + 20B1", "Raman and infrared": "21B2 + 41E", "neither Raman nor infrared": "22A2"}, "mean_electronic_permittivity": 3.05}, "ground_state": {"method": "r²SCAN+rVV10", "program": "dft", "energy_above_hull_meV_per_atom": 179, "magnetic_order": "none"}, "notes_on_the_results": {"notes": ["Its lines under 50 cm⁻¹ aren't counted among the strongest, in the shares or in the efficiencies. They lie close to the laser's own line, and their areas go nearly as the inverse square of an unsure frequency. As calculated, and in percent of the strongest line above 50 cm⁻¹, those areas are 90 at 24 and 16 at 31 cm⁻¹.", "In the vibration at 3026 cm⁻¹, with the largest move of an atom taken as 0.1 Å, the first-order changes of length include +0.07 to +0.10 Å for C–H (1.09 Å long).", "For the three strongest lines above 50 cm⁻¹, the sites with at least 15% of the kinetic energy are: H2 (46%), H1 (31%) and H3 (19%) in the A1 line at 3026 cm⁻¹; Ag (91%) in the A1 line at 65 cm⁻¹; Ag (88%) in the E line at 67 cm⁻¹. An element's sites are numbered in the structure's order.", "The lowest frequency is too near zero to tell whether the crystal would distort, since for such a vibration a real one under 20 cm⁻¹ can't be told from an imaginary one.", "The polar mode at 24 cm⁻¹ is so soft that a small error in the forces would move it far.", "The remaining notes are on the crystal's structure and ground state.", "Its volume ends 7% smaller than in the measured structure from which it began.", "Learned potentials relaxed some other structures of this formula and put them higher, and DFT didn't calculate them, so one may still be lower."]}, "run_times": {"this_property": ["r²SCAN+rVV10 finite-difference Γ-point phonons with their ground state (56 atoms, 24 k-points): 6.7 min on 16 vCPUs (Intel Xeon).", "r²SCAN DFPT permittivity and Born charges with their ground state (56 atoms, 24 k-points, further k-points of its own for the field's response): 17 s on 16 vCPUs (AMD EPYC).", "r²SCAN DFPT Raman tensors and χ⁽²⁾ with their ground state (56 atoms, 24 k-points, further k-points of its own for the field's response): 3.2 min on 16 vCPUs (Intel Xeon).", "Together these used 2.7 vCPU-hours."]}}